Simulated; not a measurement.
{"formula": "BiVSbO6", "space_group": "C2/c", "property": "lattice thermal conductivity", "of": {"temperature_K": 300}, "method": {"name": "harmonic phonons by finite displacements in r²SCAN+U", "program": "Our DFT code for the forces and phonopy 4.13 for the interpolation, with our own scripts for the force constants and sums", "known_error": "In our tests of r²SCAN, 11 of 136 crystals with a measured structure had an imaginary mode, and in 7 crystals whose lowest mode was at 20i to 73i cm⁻¹, VASP's lay within 9 cm⁻¹ of it."}, "notes": ["Wavevectors q are in the reciprocal axes of the conventional cell.", "The vibrations are calculated without spin–orbit coupling, which can shift them with such heavy atoms.", "The remaining notes are on the crystal's structure and ground state.", "r²SCAN+U can choose the wrong magnetic order, or give one to a crystal that really has none.", "A U can give moments to a compound with one d electron that really has none, as it does the metal SrVO₃, and VO₂, whose ions really pair.", "With a U, an order of the d orbitals can distort a crystal far more than it really does."], "caution": "Some of these results are doubtful; see the notes after them.", "structure": {"cell": {"a": 5.138, "b": 9.124, "c": 9.908, "beta": 91}, "sites": [["Bi", "4a", 0, 0, 0], ["V", "4e", 0, 0.3384, 0.25], ["Sb", "4e", 0, 0.664, 0.25], ["O", "8f", 0.1268, 0.496, 0.1409], ["O", "8f", 0.1817, 0.1845, 0.1403], ["O", "8f", 0.1931, 0.1852, 0.6437]], "relaxed_in": "r²SCAN+U (U = 1 eV on V)", "starting_structure": "a calculated one from the Alexandria database"}, "values": {"conductivity_W_per_m_K": null}, "ground_state": {"method": "r²SCAN+U", "program": "our DFT code", "energy_above_hull_meV_per_atom": 49, "magnetic_order": "ferromagnetic", "kind_of_order_is_decided_in_this_method": false}, "notes_on_the_results": {"notes": ["No conductivity was calculated, since the Boltzmann equation needs every phonon to be real.", "There are imaginary modes at 1 of the 6 wavevectors that were calculated. The lowest calculated mode is 57i cm⁻¹ at q = (1/2, 1/2, 0). It has 39% of its kinetic energy on O, 33% on Bi and 27% on Sb. O moves furthest. So the crystal would distort at 0 K, unless zero-point motion prevents it. Heat can make such a structure stable, which harmonic phonons can't show.", "Its d or f orbitals are ordered, and how its modes split depends on which of their states the search found.", "The remaining notes are on the crystal's structure and ground state.", "The crystal's relaxation began in space group P-31c with 18 atoms in the primitive cell, and didn't keep that symmetry.", "The magnetic order is undecided, since the lowest states are too close to rank with confidence."]}, "run_times": {"this_property": ["Our DFT code, r²SCAN+U single point, 134 runs (spin-polarised): from 77 s (36 atoms, 128 k-points) to 13 min (72 atoms, 64 k-points) on 16 vCPUs, summing to 12 h.", "Our DFT code, PBEsol+U single point, 2 runs (36 atoms, 24 k-points, spin-polarised): 27 to 35 s each on 4 vCPUs (Intel Xeon).", "Our DFT code, PBEsol+U single point, 3 runs (spin-polarised): from 13 s (18 atoms, 160 k-points) to 34 s (36 atoms, 96 k-points) on 16 vCPUs (AMD EPYC), summing to 78 s.", "Our DFT code, PBEsol+U search for the lowest filling of the orbitals (36 atoms, 6 k-points, spin-polarised, light settings): 6.4 min on 4 vCPUs (Intel Xeon).", "Our DFT code, PBEsol+U relaxation (36 atoms, 54 k-points, spin-polarised, 7 steps): 50 s on 16 vCPUs (AMD EPYC).", "Our DFT code, PBEsol+U single point with band energies, 3 runs (18 atoms, 160 k-points, spin-polarised): from 9 s (bands at 15 k-points) to 27 s (bands at 180 k-points) on 16 vCPUs, summing to 53 s.", "Our DFT code, PBEsol+U DFPT permittivity and Born charges with their ground state (18 atoms, 160 k-points, further k-points of its own for the field's response, spin-polarised): 2.3 min on 16 vCPUs (AMD EPYC).", "phonopy, phonon spectrum and thermal properties from given force constants (18 atoms): 9 s on 4 vCPUs (AMD EPYC).", "phonopy, phonon density of states from given force constants (18 atoms): 4 s on 4 vCPUs (AMD EPYC).", "Together these used 201 vCPU-hours."]}}